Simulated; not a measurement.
{"formula": "Ca2ZnMoO6", "space_group": "P2_1/c", "property": "orbital make-up of the electronic states", "method": {"name": "r²SCAN, with Löwdin's projections of the states", "program": "our DFT code", "known_error": "In our tests on 61 crystals, our DFT code and VASP agreed within 0.05 eV on a centre and 1 point on a share nine times in ten, but another choice of orbitals often changes a share by 10 to 60% of itself, and typically moves a centre by 0.1 eV, or by 0.3 for an early metal's d and 0.7 for a metal's p."}, "notes": ["Our DFT code projects the states on free atoms' orbitals, made orthogonal by Löwdin's method, and our own script averages over energy, so counts and shares are approximate.", "A shell's centre is the mean energy of the middle 80% of its filled states, over all its element's atoms, and its marks are the means around their 10% and 90% points. Its count includes its share of the bonds, so a formally empty shell has one too.", "What a shell has below the lowest energy that is counted, as in the 2s bands of N, O and F, is left out, so its count can be short.", "In our tests against measurement (in arXiv:1505.05245 and arXiv:2007.11150), r²SCAN put the d states of Zn and Cd 1.6 to 3.2 eV too high.", "Energies are from the valence-band top, and states are counted down to −12 eV, or −17 for Zn 3d. A shell may have gaps between its marks, so its centre is a mean and needn't be a level. Weight in a distant band can pull a mark far out, and the centre too.", "The shares of the highest filled and the lowest empty state are means over any states that are degenerate with them. Those within 0.3 eV can differ, since a flatter band nearby can outweigh that state.", "The rest of the states lies in shells that aren't named, such as most elements' outer s, or in no orbital, as between the atoms. Most metals' empty p shells aren't projected on, so their neighbours' counts and shares take in part of that weight.", "The empty d shell of Ca is projected on for the shares, and not for the counts.", "The d shell of Ca is wide enough to take in part of the neighbours' states, so its weight in the filled states can be too high.", "The remaining notes are on the crystal's structure and ground state.", "The gap in r²SCAN is typically 20 to 30% too narrow, by our tests."], "structure": {"cell": {"a": 5.393, "b": 5.59, "c": 9.36, "beta": 124.9}, "sites": [["Ca", "4e", 0.2341, 0.0569, 0.7476], ["Zn", "2a", 0, 0, 0], ["Mo", "2d", 0.5, 0, 0.5], ["O", "4e", 0.1667, 0.1906, 0.4546], ["O", "4e", 0.2618, 0.716, 0.4483], ["O", "4e", 0.3533, 0.03, 0.2599]], "relaxed_in": "r²SCAN", "starting_structure": "a calculated one from the Alexandria database"}, "values": {"filled_shells": {"Zn 3d": {"electrons_per_atom": 9.9, "centre_eV": -4.16, "lower_mark_eV": -5.2, "upper_mark_eV": -1.8}, "Mo 4d": {"electrons_per_atom": 3.4, "centre_eV": -4.32, "lower_mark_eV": -5.5, "upper_mark_eV": -2.7}, "O 2p": {"electrons_per_atom": 5.1, "centre_eV": -2.22, "lower_mark_eV": -4.9, "upper_mark_eV": -0.5}}, "shares_within_0.3_eV_of_the_valence_band_top_percent": {"O 2p": 82, "Zn 3d": 13, "Ca 3d": 1, "Mo 4d": 1, "the rest": 3}, "shares_within_0.3_eV_of_the_conduction_band_bottom_percent": {"Mo 4d": 60, "O 2p": 29, "Ca 3d": 4, "the rest": 7}, "shares_of_the_highest_filled_state_percent": {"O 2p": 81, "Zn 3d": 17, "the rest": 2}, "shares_of_the_lowest_empty_state_percent": {"Mo 4d": 62, "O 2p": 26, "Ca 3d": 3, "Zn 3d": 1, "the rest": 8}}, "ground_state": {"method": "r²SCAN", "program": "our DFT code", "energy_above_hull_meV_per_atom": 33, "magnetic_order": "none"}, "run_times": {"this_property": ["Our DFT code, r²SCAN single point with density of states, 2 runs (20 atoms, 100 k-points, 880-point k-mesh for the density of states): 39 to 52 s each on 16 vCPUs (AMD EPYC).", "Of these, the runs added for the analysis of the shells (methods run: r²SCAN) used 10 vCPU-minutes.", "Of these, the runs added for the analysis of the band edges (methods run: r²SCAN) used 14 vCPU-minutes.", "A calculation may also rest on runs that weren't added for it."]}}